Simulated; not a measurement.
{"formula": "CaO", "space_group": "Fm-3m", "property": "barrier to an ion's migration", "of": {"ion": "Ca", "charge": 2, "mechanism": "vacancy", "path": "the easiest"}, "method": {"name": "r²SCAN in a supercell, on paths from nudged elastic bands in the learned potential PET-MAD", "program": "The DFT code, with UPET 0.3.1 and ASE 3.30 for the paths", "known_error": "For doubly charged ions in crystals without moments we have compared only four barriers with measurements, which plain r²SCAN missed by 0.1 to 0.3 eV, three of them too low."}, "notes": ["The barrier is the least energy, above the lowest form of one isolated vacancy, at which the hops that were found join into an endless path. The energy to make the vacancy, its binding to other defects, and zero-point motion are left out.", "The supercell has 54 atoms and repeats every 10.2 Å, with the crystal's lattice held. The vacancy is made by removing Ca²⁺, against a uniform background charge, so no polaron goes with it.", "The potential's own values, the neighbours at the saddle and the size corrections come from structures that the learned potential PET-MAD relaxed and DFT didn't. The potential was trained on r²SCAN, and has no notion of charge.", "Each energy has its own size correction, for the strain between the defect and its periodic copies, which the potential finds in a cell of 324 atoms. By a sum over point charges, the charge's interaction with its copies makes the barrier too high by about 1.0 eV divided by the static permittivity, which wasn't calculated.", "Fixed settings of the search for hops, unless a run says otherwise: BFGS relaxes the defect's forms to 0.015 eV/Å or for 150 steps, whichever comes first. A band starts with 5 to 9 images between its ends, and has springs of 1 eV/Å² and the improved tangent. FIRE moves it to 0.3 eV/Å or for 25 steps, and then, with its top image climbing and looser limits for the others, to 0.04 eV/Å or for 80 steps. A band that passes a resting place is split there. A top image that hasn't settled is then moved on its own, by BFGS. A hop is given up if its ends relax to other places, if over 0.12 eV/Å is left on its top image, or if an atom jumps over 2.2 Å between images. In a larger cell BFGS relaxes each form and saddle to 0.01 eV/Å or for 110 steps, with a saddle kept from moving along its band. Any band still running 120 minutes into the search is stopped, and so is any relaxation at 180 minutes.", "Fixed settings of DFT's correction of a hop: it takes up to 10 quasi-Newton steps, which start from the potential's force constants and move no atom over 0.2 Å. They end once the next is predicted to change the energy by under 0.02 eV, or 0.06 after the last that is allowed, and that change is added. A saddle whose first forces reach 0.15 eV/Å (rms) is also tested by a step off it, if any step is left.", "The remaining notes are on the crystal's structure and ground state.", "The gap in r²SCAN is typically 20 to 30% too narrow, by our tests."], "caution": "Some of these results are doubtful; see the notes after them.", "structure": {"cell": {"a": 4.795}, "sites": [["Ca", "4a", 0, 0, 0], ["O", "4b", 0.5, 0.5, 0.5]], "relaxed_in": "r²SCAN", "starting_structure": "a measured one from the Crystallography Open Database"}, "values": {"barrier_eV": 2.0, "path_crosses_the_crystal": "in all three directions", "hops_calculated_in_DFT": [{"between": "two Ca sites", "length_Å": 3.39, "direction": "along ⟨110⟩", "saddle_above_the_lowest_form_eV": 2.0}], "neighbours_of_the_moving_ion": {"at_the_limiting_saddle": "2 O at 2.08 Å, 4 more O at 2.85 to 2.89 Å and 4 Ca at 3.05 Å", "nearest_other_atom_there": "Ca at 3.83 Å", "nearest_O_there_had_they_not_moved": "1.70 Å", "nearest_O_when_it_is_on_its_lattice_site": "6 at 2.40 Å"}, "size_correction_in_the_barrier_eV": -0.09, "by_the_learned_potential_alone": {"barrier_eV": 2.0, "energies_along_the_limiting_hop_without_size_correction_eV": [0.0, 0.52, 1.53, 2.09, 1.62, 0.56, 0.0], "limiting_hop_bows_by_Å": 0.0}}, "ground_state": {"method": "r²SCAN", "program": "dft", "energy_above_hull_meV_per_atom": 0, "magnetic_order": "none"}, "notes_on_the_results": {"notes": ["For the vacancy and the saddle, DFT's energy is that of a structure which the potential relaxed and DFT didn't, since DFT's forces on it were already small.", "On the potential's vacancy and saddle, r²SCAN found forces of 0.04 eV/Å (rms), so small that the energy to be gained by relaxing was only estimated.", "In the supercell the potential has 2.09 eV for the saddle that limits its own easiest path, and on the same structures, with no atom moved, a second potential, PET-OMat, has 1.88 eV.", "The search follows a limited number of forms and hops, and can miss a lower path. Of 2 candidate hops, 1 was followed to a saddle."]}, "run_times": {"this_property": ["The learned potential PET-MAD, relaxations and nudged elastic bands for a vacancy's hops (53 atoms, at least 1 path, minima and saddles relaxed again with 323 atoms): 2.5 min on 16 vCPUs (AMD EPYC).", "The learned potential PET-MAD, finite-difference Hessian to precondition DFT's steps, 2 runs (53 atoms): 46 to 52 s each on 4 vCPUs (AMD EPYC).", "r²SCAN single point, 2 runs (53 atoms, 1 k-point, charged cell): 24 to 25 s each on 4 vCPUs (Intel Xeon).", "Together these used 51 vCPU-minutes."]}}